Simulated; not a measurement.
{"formula": "Bi6UO12", "space_group": "R-3", "property": "spin–orbit splittings at the band edges", "method": {"name": "r²SCAN with spin–orbit coupling", "program": "dft", "known_error": "In our tests on 11 semiconductors with no atom heavier than tellurium, r²SCAN's split-off energies were typically 5% under the measured ones (in Carrier and Wei, arXiv:cond-mat/0403409), while its gaps are usually too narrow, and its spin splittings have had only one test against measurement (Sakano et al., arXiv:1205.3005)."}, "notes": ["The bands, and so the gap, were made self-consistent with spin–orbit coupling, with no atom moved.", "The crystal has an inversion, which with time reversal keeps every level twofold, so no band's spins are split.", "Coordinates of k are in the reciprocal axes of the conventional cell.", "The remaining notes are on the crystal's structure and ground state.", "Where empty 5f levels set the gap, that in r²SCAN can be far narrower than a hybrid functional's, and we haven't tested it against measurement.", "With spin–orbit coupling a gap in r²SCAN is usually too narrow, so it needn't be nearer the real one than the gap without."], "values": {"r²SCAN_gap_without_the_coupling_eV": 1.92, "r²SCAN_gap_with_the_coupling_eV": 1.71, "valence_top_at": "near k = (0.02, 0, 0.27)", "conduction_bottom_at": "zone-boundary point k = (0, 1, 0.5)", "valence_spin_splitting_meV": 0, "valence_spin_splitting_coefficient_α_eV_Å": 0, "conduction_spin_splitting_meV": 0, "conduction_spin_splitting_coefficient_α_eV_Å": 0}, "structure": {"cell": {"a": 10.614, "c": 9.598}, "sites": [["Bi", "18f", 0.0438, 0.2336, 0.6564], ["U", "3a", 0, 0, 0], ["O", "18f", 0.0384, 0.1773, 0.877], ["O", "18f", 0.0372, 0.1952, 0.3844]], "relaxed_in": "r²SCAN", "starting_structure": "a calculated one from the Alexandria database"}, "ground_state": {"method": "r²SCAN", "program": "dft", "energy_above_hull_meV_per_atom": 0, "magnetic_order": "none"}, "notes_on_the_results": {"notes": ["Without the coupling, the conduction edge at the zone-boundary point k = (0, 1, 0.5) has three levels within 657 meV. With it, the second pair of levels there lies 672 meV higher than the first, and the third 874 meV higher. The closest fit to one threefold level has a split-off energy of 436 meV. That doesn't count as a value, since they may be unrelated f levels of U.", "Without the coupling, the valence edge isn't a threefold level that lies clear of the other bands, so it gets no split-off energy."]}, "run_times": {"this_property": ["r²SCAN+SOC single point with band energies (19 atoms, 54 k-points, with a search for the band edges over many further k-points): 28 s on 16 vCPUs (Intel Xeon)."]}}